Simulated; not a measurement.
{"formula": "Ga3AlN4", "space_group": "Cm", "property": "phonon spectrum", "method": {"name": "harmonic phonons by finite displacements in r²SCAN", "program": "The DFT code for the forces and phonopy 4.13 for the dynamical matrices, with our own scripts for the force constants, their interpolation and the sums", "known_error": "In our tests of r²SCAN on insulators without moments, the highest optical frequency at Γ, without any longitudinal shift, was typically 1.3% from the measured one (91 crystals) and the entropy at 298 K 1.2% (62), with nine in ten within about 6 and 4%, but one soft polar mode was 30% too low. Those tests had phonopy's usual interpolation, and not this one, which hasn't been tested against measurement. It's least sure for the softest sound waves, which it can make too stiff or too soft, and so for the displacements, above all in layers, chains or molecules."}, "notes": ["The force constants are from frozen waves at 12 distinct wavevectors, on a superlattice that is at least 10 Å across.", "The LO–TO splitting is from Born charges and ε∞ found by perturbation theory with r²SCAN.", "The optical frequencies at Γ are without the shift of the longitudinal modes.", "The sums over the modes are given whether or not the crystal survives to each temperature, and leave out anharmonicity and thermal expansion.", "An instability between the calculated wavevectors could be missed, as could a weak one to a uniform strain.", "The Debye temperature is that of a Debye spectrum with the same mean frequency, and can lie far from the usual one, which rests on the sound waves.", "Wavevectors q are in the reciprocal axes of the conventional cell.", "The remaining notes are on the crystal's structure and ground state.", "The gap in r²SCAN is typically 20 to 30% too narrow, by our tests."], "structure": {"cell": {"a": 11.647, "b": 3.164, "c": 5.477, "beta": 118.05}, "sites": [["Ga", "2a", 0, 0, 0], ["Ga", "2a", 0.2487, 0, 0.5817], ["Ga", "2a", 0.498, 0, 0.4964], ["Al", "2a", 0.7482, 0, 0.0808], ["N", "2a", 0.1908, 0, 0.1837], ["N", "2a", 0.4379, 0, 0.7712], ["N", "2a", 0.6879, 0, 0.6937], ["N", "2a", 0.9332, 0, 0.2651]], "relaxed_in": "r²SCAN", "starting_structure": "an ordered model of a disordered alloy, made by putting other elements into a structure from the Materials Project or the Crystallography Open Database and relaxing it with the learned potential PET-OMat"}, "values": {"has_imaginary_modes": false, "highest_frequency_cm-1": 796, "optical_frequencies_at_gamma_cm-1": [152, 154, 178, 185, 199, 248, 343, 417, 428, 556, 566, 567, 574, 591, 603, 633, 649, 654, 700, 703, 712], "highest_longitudinal_frequency_at_gamma_cm-1": 796, "frequencies_at_zone_boundary_cm-1": {"q = (1, 0, 0)": [111, 111, 122, 128, 157, 196, 238, 242, 251, 308, 359, 407, 562, 564, 570, 587, 606, 622, 654, 655, 695, 708, 729, 775], "q = (1, 0, 1/2)": [126, 130, 140, 147, 173, 224, 229, 238, 243, 290, 362, 390, 566, 570, 580, 597, 603, 636, 654, 657, 700, 703, 734, 786], "q = (0, 0, 1/2)": [127, 128, 137, 149, 173, 221, 231, 239, 246, 296, 356, 387, 565, 572, 588, 592, 596, 643, 650, 654, 700, 709, 735, 780], "q = (1/2, 1/2, 1/2)": [148, 176, 177, 180, 199, 211, 242, 284, 322, 396, 400, 480, 579, 596, 599, 605, 618, 632, 656, 658, 694, 701, 703, 716], "q = (1/2, 1/2, 0)": [162, 178, 202, 209, 218, 238, 251, 289, 309, 375, 383, 461, 573, 594, 615, 633, 638, 646, 655, 665, 684, 689, 713, 720]}, "dispersion_cm-1": {"(ζ, 0, 0)": {"ζ = 0": [0, 0, 0, 152, 154, 178, 185, 200, 248, 343, 421, 430, 566, 567, 574, 591, 603, 628, 637, 654, 700, 701, 712, 788], "ζ = 1/4*": [34, 35, 71, 149, 153, 175, 182, 213, 249, 339, 415, 426, 566, 566, 574, 589, 604, 627, 641, 655, 700, 703, 713, 787], "ζ = 1/2*": [66, 67, 138, 142, 148, 168, 186, 236, 250, 326, 397, 418, 565, 566, 573, 586, 605, 625, 648, 656, 699, 705, 719, 783], "ζ = 3/4*": [94, 95, 132, 138, 161, 186, 204, 251, 252, 312, 373, 411, 563, 564, 571, 587, 606, 623, 653, 655, 696, 707, 726, 778], "ζ = 1": [111, 111, 122, 128, 157, 196, 238, 242, 251, 308, 359, 407, 562, 564, 570, 587, 606, 622, 654, 655, 695, 708, 729, 775]}, "(0, ζ, 0)": {"ζ = 0": [0, 0, 0, 152, 154, 178, 185, 199, 249, 343, 417, 428, 556, 567, 572, 591, 602, 628, 633, 649, 700, 703, 712, 792], "ζ = 1/4*": [110, 117, 164, 185, 187, 203, 229, 238, 319, 355, 401, 419, 561, 575, 587, 615, 628, 638, 662, 673, 687, 690, 701, 774], "ζ = 1/2*": [168, 171, 200, 204, 224, 232, 268, 285, 302, 374, 385, 463, 580, 585, 621, 627, 643, 649, 651, 665, 680, 696, 708, 720], "ζ = 3/4*": [155, 173, 179, 183, 211, 222, 244, 256, 291, 353, 364, 394, 582, 593, 604, 612, 629, 633, 650, 669, 678, 701, 725, 758], "ζ = 1": [111, 111, 122, 128, 157, 196, 238, 242, 251, 308, 359, 407, 562, 564, 570, 587, 606, 622, 654, 655, 695, 708, 729, 775]}, "(0, 0, ζ)": {"ζ = 0": [0, 0, 0, 152, 154, 178, 185, 200, 248, 343, 417, 434, 559, 566, 574, 581, 603, 613, 649, 654, 700, 701, 712, 794], "ζ = 1/8*": [39, 41, 70, 154, 162, 176, 186, 205, 248, 338, 413, 426, 560, 566, 576, 584, 602, 616, 648, 655, 701, 703, 714, 792], "ζ = 1/4*": [75, 78, 136, 157, 170, 171, 195, 222, 247, 323, 401, 406, 565, 567, 580, 592, 600, 624, 648, 655, 703, 706, 722, 788], "ζ = 3/8*": [106, 110, 150, 160, 171, 193, 213, 242, 246, 304, 373, 392, 566, 570, 584, 595, 596, 637, 648, 655, 702, 709, 731, 783], "ζ = 1/2": [127, 128, 137, 149, 173, 221, 231, 239, 246, 296, 356, 387, 565, 572, 588, 592, 596, 643, 650, 654, 700, 709, 735, 780]}}, "density_of_states": {"bin_width_cm-1": 40, "percent_of_modes": [0, 0, 2, 6, 12, 9, 6, 4, 2, 7, 2, 1, 0, 0, 12, 12, 10, 11, 3, 2]}, "mean_frequency_cm-1": 448, "mean_frequency_by_element_cm-1": {"Ga": 244, "Al": 428, "N": 606}, "debye_temperature_of_the_mean_frequency_K": 859, "widest_gap_cm-1": 76, "branch_groups": [{"branches": 12, "range_cm-1": [0, 480], "kinetic_energy_percent": {"Ga": 70, "Al": 19, "N": 11}}, {"branches": 12, "range_cm-1": [556, 796], "kinetic_energy_percent": {"N": 89}}], "zero_point_energy_meV_per_atom": 83.3, "vibrational_free_energy_meV_per_atom": {"50 K": 83, "100 K": 83, "200 K": 77, "298 K": 65, "600 K": -4, "1000 K": -148}, "vibrational_entropy_J_per_K_mol_atoms": {"50 K": 0.4, "100 K": 2.7, "200 K": 8.6, "298 K": 14.4, "600 K": 28.4, "1000 K": 40.2}, "isochoric_heat_capacity_J_per_K_mol_atoms": {"50 K": 1.4, "100 K": 5.5, "200 K": 12.2, "298 K": 16.8, "600 K": 22.3, "1000 K": 23.9}, "isochoric_specific_heat_at_298_K_J_per_g_K": 0.461, "mean_on_site_force_constant_N_per_m": {"Ga": 309, "Al": 334, "N": 318}, "rms_displacement_along_one_axis_at_298_K_Å": {"Ga": 0.057, "Al": 0.057, "N": 0.06}, "rms_displacement_along_one_axis_at_0_K_Å": {"Ga": 0.035, "Al": 0.042, "N": 0.048}, "rms_displacement_by_axis_at_298_K_Å": {"Ga": {"a": 0.057, "b": 0.056, "c": 0.056}, "Al": {"a": 0.058, "b": 0.056, "c": 0.056}, "N": {"a": 0.06, "b": 0.06, "c": 0.06}}}, "ground_state": {"method": "r²SCAN", "program": "dft", "energy_above_hull_meV_per_atom": 4, "magnetic_order": "none"}, "notes_on_the_results": {"notes": ["For the interpolation, each force constant, apart from the dipoles' part, which is summed by Ewald's method, is shared among its pair's periodic images, with weights that fall as the seventh power of their distance, and the shares are then adjusted to meet Born and Huang's conditions of rotational invariance and zero stress. That leaves the modes at the superlattice's own wavevectors as they were calculated.", "The zone's boundary is listed only where a wave doubles the cell. The softest mode there has 86% of its kinetic energy on Ga and 14% on N, and moves the atoms mostly along c. Ga moves furthest.", "The dispersion's lines are in the reciprocal axes of the conventional cell, and run from Γ up to the wave that doubles the primitive cell. A point with * is interpolated, which is least sure for the lowest branches, and can make a real mode imaginary, or an imaginary one real. At ζ = 0 the longitudinal modes have their shift for that direction."]}, "run_times": {"this_property": ["r²SCAN single point, 131 runs: from 10 s (8 atoms, 192 k-points) to 27 s (16 atoms, 96 k-points) on 4 vCPUs (AMD EPYC), summing to 40 min.", "r²SCAN single point, 108 runs: from 8 s (24 atoms, 64 k-points) to 44 s (48 atoms, 32 k-points) on 16 vCPUs, summing to 35 min.", "r²SCAN DFPT permittivity and Born charges with their ground state (8 atoms, 200 k-points, further k-points of its own for the field's response): 10 s on 16 vCPUs (AMD EPYC).", "phonopy, phonon spectrum and thermal properties from given force constants (8 atoms): 3 s on 4 vCPUs (AMD EPYC).", "phonopy, phonon spectrum and thermal properties from given force constants (8 atoms): 22 s on 1 vCPU (Intel Xeon).", "phonopy, phonon density of states from given force constants (8 atoms): 10 s on 1 vCPU (Intel Xeon).", "phonopy, phonon dispersion from given force constants (8 atoms): 1 s on 1 vCPU (Intel Xeon).", "Together these used 12 vCPU-hours."]}}